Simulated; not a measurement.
{"formula": "Sn3TeSe8", "space_group": "R-3m", "property": "point defect", "of": {"defect": "interstitial Sn"}, "method": {"name": "r²SCAN+rVV10 supercell at one k-point, searched from several starting structures in PBEsol, corrected for its size, and set against HSE06's band edges", "program": "VASP 6.6.1, with our DFT code for the band edges and the permittivity, and pydefect 0.10.1 for the correction", "known_error": "This sort of defect wasn't checked systematically, but donors' levels deeper than 0.1 eV were 0.4 eV from measured ones on average, and anion vacancies' 0.6 eV; formation energies were 0.5 eV off for Schottky and Frenkel pairs, nearly all in halides, and a like calculation of neutral oxygen vacancies was 0.8 eV off; those tests had no host whose gap r²SCAN closes."}, "caution": "Some of these results are doubtful; see the notes after them.", "structure": {"cell": {"a": 7.705, "c": 18.905}, "sites": [["Sn", "9d", 0.5, 0, 0.5], ["Te", "3b", 0, 0, 0.5], ["Se", "6c", 0, 0, 0.2492], ["Se", "18h", 0.1618, 0.8382, 0.0815]], "relaxed_in": "r²SCAN+rVV10", "starting_structure": "a calculated one from the Alexandria database"}, "values": {"host_band_gap_eV": 0.3, "stable_charges": [2, 1, 0], "further_charges_may_be_stable": true, "transition_levels": [{"charges": "+2/+1", "above_valence_band_eV": 0.26, "below_conduction_band_eV": 0.05, "kind": "shallow donor"}, {"charges": "+1/0", "above_valence_band_eV": 0.29, "below_conduction_band_eV": 0.01, "kind": "shallow donor"}], "formation_energy_with_fermi_level_at_valence_band_top_eV": {"+2": 0.59, "+1": 0.84, "0": 1.14}, "formation_energy_with_fermi_level_in_mid_gap_eV": 0.89, "growth_for_these_energies": {"favours_the_defect": "most", "chemical_potentials_from_elements_at_0_K_eV": {"Sn": -1.31}, "in_equilibrium_with": ["the phases into which the crystal would decompose, in its place", "solid SnSe₂ from the Materials Project", "solid TeSe₂ from the Materials Project", "solid Te₂Se from our own calculations"]}, "opposite_growth": {"chemical_potentials_from_elements_at_0_K_eV": {"Sn": -1.33}, "in_equilibrium_with": ["the phases into which the crystal would decompose, in its place", "elemental Se", "solid SnSe₂ from the Materials Project"], "adds_to_formation_energy_eV": 0.02}}, "ground_state": {"method": "r²SCAN+rVV10", "program": "our DFT code", "energy_above_hull_meV_per_atom": 14, "magnetic_order": "none"}, "notes_on_the_results": {"notes": ["Charges from +4 to 0 were calculated, in a supercell of 48 atoms whose images lie 10.9 Å apart. There, at one mean-value k-point, away from Γ, VASP relaxed 21 defect structures with PBEsol, and then, with r²SCAN+rVV10, the best at each charge that the defect held. A relaxation stops, often at its first step in the second functional, once it is predicted to gain under 4 meV more in the first or 8 meV in the second, and that gain is counted. One that runs out of steps may have up to 50 meV left. The size correction (after Kumagai and Oba) uses a static permittivity of 7 to 35 by axis, from our DFT code's perturbation theory with r²SCAN. That functional gives this crystal next to no gap, so the permittivity is a rough one, from a coarse k-mesh that avoids the points of high symmetry.", "Aligned by the mean electrostatic potential, HSE06's valence-band top lies 0.13 eV below r²SCAN+rVV10's, and its conduction-band bottom 0.17 eV above r²SCAN+rVV10's, whose gap is 0.01 eV with the supercell's settings. Since its bands meet or nearly do, r²SCAN+rVV10's edges needn't be the same states as HSE06's, so whatever rests on them is rough. Spin–orbit coupling is left out, and may narrow that gap by up to a few tenths of an eV. Unless it is said below, a deep level stays put while those edges move, so its depth changes by that edge's shift.", "The level (+2/+1) is shallow: no deeper state of its electron was found by a search that began in PBEsol, and a hydrogen-like model with a calculated band mass of 0.37 free-electron masses binds it by roughly 0.048 eV. The level (+1/0) is shallow: no deeper state of its electron was found by a search that began in PBEsol, and a hydrogen-like model with a calculated band mass of 0.37 free-electron masses binds it by roughly 0.012 eV.", "At a charge of +2, it has 6 Se at 2.77 Å.", "At a charge of 0 it or the atoms near it can rearrange, but the best such structure that was found misses being stable by 0.57 eV where it comes nearest: it has 6 Se at 2.71 Å.", "These energies put the crystal 14 meV per atom above its competing phases of other formulas, which is within the functional's error, so it is taken as level with them, which narrows the chemical potentials' range or fixes them. From its element at 0 K, whatever else that would form, it costs 1.31 eV less.", "No run was made at a negative charge, since the search stops where PBEsol shows no level of the defect's own for more electrons, so such a state isn't ruled out.", "With the Fermi level at the valence-band top, the formation energy is 1.77 eV at a charge of +4 and 1.89 eV at +3. By these runs those charges are never stable, and in a larger cell the defect may not keep them.", "Only its likeliest places were calculated, so a lower one may have been missed. With so narrow a gap in r²SCAN the bands are far from parabolic, so the band mass is rough, and so is a shallow level's depth. Only the nearest neighbours are listed, so longer bonds may be left out.", "The remaining notes are on the crystal's structure and ground state.", "The crystal's relaxation began in space group C2/m with 12 atoms in the primitive cell, and ended within 0.03 Å of the higher symmetry of space group R-3m.", "The ground state's bands, in r²SCAN+rVV10, touch or overlap only slightly, and that functional can close a real gap."]}, "run_times": {"this_property": ["Our DFT code, r²SCAN single point, 2 runs (12 atoms): 13 s (3×3×3 k-mesh) and 33 s (5×5×5 k-mesh) on 4 vCPUs (Intel Xeon).", "Our DFT code, r²SCAN single point (12 atoms, 300 k-points): 24 s on 16 vCPUs (Intel Xeon).", "Our DFT code, r²SCAN single point with band energies, 3 runs (12 atoms, 5×5×5 k-mesh): from 11 s (bands at 30 k-points) to 26 s (bands at 240 k-points) on 16 vCPUs (Intel Xeon), summing to 50 s.", "Our DFT code, r²SCAN single point with band energies (12 atoms, 4×4×4 k-mesh, bands at 4 k-points): 20 s on 4 vCPUs (Intel Xeon).", "Our DFT code, HSE06 single point with band energies (12 atoms, 48 k-points, bands at 2 k-points): 3.5 min on 16 vCPUs (Intel Xeon).", "Our DFT code, r²SCAN DFPT permittivity and Born charges with their ground state (12 atoms, 3×3×3 k-mesh): 4.4 min on 16 vCPUs (Intel Xeon).", "Our DFT code, r²SCAN DFPT Γ-point phonons with their ground state (12 atoms, 3×3×3 k-mesh): 14 min on 16 vCPUs (Intel Xeon).", "pydefect, finite-size charge corrections, 19 runs: 2 to 4 s each on 4 vCPUs (Intel Xeon), summing to 49 s.", "Its runs, timed or not, include those on the perfect crystal, and any on an element, but not those behind its hull of competing phases."]}}